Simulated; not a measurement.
{"subject": "Diffusion of Ni along the (10-11)[1-210] symmetric tilt boundary of Ru (hcp)", "series": ["Solutes and the host's own atoms diffusing along the (10-11)[1-210] symmetric tilt boundary of Ru (hcp), in which the moving element changes", "Diffusion of Ni along grain boundaries of Ru (hcp), in which the boundary changes", "Diffusion of Ni along the (10-11)[1-210] symmetric tilt boundary of metals, in which the host changes"], "method": "Plane-wave PAW r²SCAN, at a cutoff of 480 eV, with no spin–orbit coupling, zero-point energy, tunnelling or entropy. The periodic cell has 140 sites and one defect, 8.3 Å from its images. Its size is fixed, as are the atoms at its second boundary, 14.4 Å away. The perfect crystal's cell has 96 sites, and meshes that are about as dense. A learned potential proposed the defect's forms and the hops between them, some of several atoms at once, within about 4.5 Å of the boundary. An optimiser of ours then relaxed on r²SCAN's forces the forms that might be lowest, and the forms and saddles of the lowest routes, aiming at 0.03 eV/Å, on 6 k-points and with a Gaussian smearing of 0.25 eV. It passed by those of the host's hops that the potential, corrected by the case's DFT results, put about 0.3 eV or more under their route's top. Hops in which atoms pass from site to site in a ring round the cell were left out. Each relaxed hop was traced from end to end, in steps that move no atom by more than about 1 Å, so a short one may have no points but its ends and its top. No frequencies were calculated. Each energy is a single point on 29 k-points, with a search for lower electronic states, extrapolated from a smearing of 0.15 eV. There the program solves a few k-points and interpolates to the rest, and the search's trials take a coarser mesh. The other methods are such single points on r²SCAN's deciding structures, on 29 k-points, scaled to their own volume of Ru: PBEsol (360 eV, lengths × 0.9954) and RPBE (360 eV, lengths × 1.0116). Lengths, charges and moments are r²SCAN's. A route is a chain of hops that carries Ni on without end, at least partly along the named direction, and its migration barrier is its highest point over that defect's lowest form. A guest and its vacancy or extra atom travel together, within about half the cell's width, so routes on which they part are left out. Each activation energy counts from the lowest state in its own cell, so where the boundary binds the mover it can have a higher one than the crystal and still carry more. An activation energy adds the cost of forming that defect from the lowest state of Ni in the same cell, with the host's atoms taken from or given to the perfect crystal.", "known_errors": "In random cases without a gap, a second search, twice as hard and on another potential, changed the easiest direction's value by 0.03 eV on average (2% of the mean value), and by over 0.1 eV in 4 of 32, and the other direction's by 0.02 eV on average (1% of the mean value), and by over 0.1 eV in 3 of 32. In tests, mostly of metals' grain boundaries, a new search in a cell of about twice the area changed the easiest direction's value by 0.15 eV on average (8% of the mean value), and by over 0.1 eV in 7 of 12, and the other direction's by 0.13 eV on average (6% of the mean value), and by over 0.1 eV in 3 of 11. One ordered boundary or interface at 0 K isn't a real one, which is more disordered and has many routes.", "lab_check": "This sort missed its lab check, of activation energies in metals. Differences between guests in one metal were off by 0.41 eV, or 148% of their measured size. Differences between metals' self-diffusion were off by 0.50 eV, or 54% of their measured size. Most guests' measurements are of the triple product, which includes segregation, and were compared with the route's top over the guest in the perfect crystal. The median of three of our higher-energy boundaries stood for a polycrystal. Each was taken in its easiest direction, though a real polycrystal needs the harder ones too.", "clean_boundary": {"method": "r²SCAN", "crystal": "hcp", "disorientation_deg": 57.59, "energy_J_m2": 0.591, "excess_volume_A": 0.06, "work_of_separation_J_m2": 5.73, "roomiest_hole_radius_A": 1.89, "roomiest_hole_radius_in_the_bulk_A": 1.89, "repeat_in_coincidence_cells": 1, "found_by": "A search of 1,969 trials on interatomic potentials, ranked by the learned PET-MAD, varied the grains' slide, the boundary's number of atoms and its repeat, at the crystal's composition. r²SCAN relaxed the lowest candidates, and this is the lowest of those that ended soundly, or the simplest that ties with it."}, "in_the_perfect_crystal": [{"defect": "Ni on a site", "searched": {"PET-MAD": {"starts": 5, "forms": 1}, "r²SCAN": {"forms": 1}}, "forms": [{"form": "A", "Ni": {"neighbours_A": {"Ru": [2.63, 2.63, 2.63, 2.63, 2.63, 2.63, 2.69, 2.69, 2.69, 2.69, 2.7, 2.7]}, "next_atom_beyond_those_A": 3.78, "Voronoi_volume_A3": 13.3, "from_the_nearest_Ru_site_A": 0.0, "Bader_charge_e": 0.01, "moment_muB": -0.0}, "over_the_lowest_form_eV": {"r²SCAN": 0.0}}], "lowest_form_over_the_lowest_state_of_Ni_here_eV": {"r²SCAN": 0.0, "PBEsol": 0.0, "RPBE": 0.0}}, {"defect": "Ni in place of Ru, with one Ru vacancy", "searched": {"PET-MAD": {"starts": 40, "forms": 11, "paths": 31}, "r²SCAN": {"forms": 9, "paths": 3, "further_tops_looked_at": 2}}, "forms": [{"form": "A", "Ni": {"neighbours_A": {"Ru": [2.62, 2.62, 2.62, 2.63, 2.63, 2.66, 2.66, 2.68, 2.68, 2.69, 2.69]}, "next_atom_beyond_those_A": 3.76, "Voronoi_volume_A3": 14.2, "from_the_nearest_Ru_site_A": 0.01, "Bader_charge_e": 0.01, "moment_muB": 0.0}, "emptiest_Ru_site_before_it_was_emptied": {"neighbours_A": {"Ru": [2.64, 2.64, 2.64, 2.64, 2.64, 2.64, 2.7, 2.7, 2.7, 2.7, 2.7, 2.7]}, "next_atom_beyond_those_A": 3.78, "Voronoi_volume_A3": 13.5}, "nearest_atom_to_that_site_now_A": 2.59, "Ni_to_that_A": 2.65, "over_the_lowest_form_eV": {"r²SCAN": 0.0}}, {"form": "B", "Ni": {"neighbours_A": {"Ru": [2.62, 2.62, 2.62, 2.62, 2.63, 2.63, 2.68, 2.68, 2.69, 2.69, 2.72]}, "next_atom_beyond_those_A": 3.77, "Voronoi_volume_A3": 14.2, "from_the_nearest_Ru_site_A": 0.01, "Bader_charge_e": -0.0, "moment_muB": 0.0}, "emptiest_Ru_site_before_it_was_emptied": {"neighbours_A": {"Ru": [2.64, 2.64, 2.64, 2.64, 2.64, 2.64, 2.7, 2.7, 2.7, 2.7, 2.7, 2.7]}, "next_atom_beyond_those_A": 3.78, "Voronoi_volume_A3": 13.5}, "nearest_atom_to_that_site_now_A": 2.61, "Ni_to_that_A": 2.72, "over_the_lowest_form_eV": {"r²SCAN": 0.0}}, {"form": "C", "Ni": {"neighbours_A": {"Ru": [2.63, 2.63, 2.63, 2.63, 2.63, 2.63, 2.69, 2.69, 2.69, 2.69, 2.7, 2.7]}, "next_atom_beyond_those_A": 3.78, "Voronoi_volume_A3": 13.3, "from_the_nearest_Ru_site_A": 0.0, "Bader_charge_e": 0.02, "moment_muB": 0.0}, "emptiest_Ru_site_before_it_was_emptied": {"neighbours_A": {"Ru": [2.64, 2.64, 2.64, 2.64, 2.64, 2.64, 2.7, 2.7, 2.7, 2.7, 2.7, 2.7]}, "next_atom_beyond_those_A": 3.78, "Voronoi_volume_A3": 13.5}, "nearest_atom_to_that_site_now_A": 2.61, "Ni_to_that_A": 4.69, "over_the_lowest_form_eV": {"r²SCAN": 0.07}}], "lowest_form_over_the_lowest_state_of_Ni_here_eV": {"r²SCAN": 2.73, "PBEsol": 2.95, "RPBE": 2.56}, "main_hops": [{"hop": 1, "between_forms": ["B", "B"], "atoms_that_move_A": [["Ni", 2.73]], "Ni_at_the_top": {"neighbours_A": {"Ru": [2.33, 2.41, 2.41, 2.53, 2.8, 2.8, 2.8, 2.8]}, "next_atom_beyond_those_A": 3.47, "Voronoi_volume_A3": 16.4, "Bader_charge_e": 0.1, "moment_muB": -0.0}, "top_over_its_two_ends_eV": {"r²SCAN": [1.58, 1.58]}, "top_over_the_lowest_form_eV": {"r²SCAN": 1.58}}, {"hop": 2, "between_forms": ["B", "B"], "atoms_that_move_A": [["Ru", 2.66]], "Ru_at_the_top": {"neighbours_A": {"Ni": [2.38], "Ru": [2.45, 2.45, 2.56, 2.76, 2.76, 2.76, 2.77]}, "next_atom_beyond_those_A": 3.42, "Voronoi_volume_A3": 16.6, "Bader_charge_e": 0.07, "moment_muB": 0.35}, "top_over_its_two_ends_eV": {"r²SCAN": [2.06, 2.06]}, "top_over_the_lowest_form_eV": {"r²SCAN": 2.06}}, {"hop": 3, "between_forms": ["A", "B"], "atoms_that_move_A": [["Ru", 2.56]], "Ru_at_the_top": {"neighbours_A": {"Ru": [2.42, 2.46, 2.49], "Ni": [2.44]}, "next_atom_beyond_those_A": 2.86, "Voronoi_volume_A3": 17.2, "Bader_charge_e": 0.09, "moment_muB": 0.92}, "top_over_its_two_ends_eV": {"r²SCAN": [2.08, 2.08]}, "top_over_the_lowest_form_eV": {"r²SCAN": 2.08}}], "lowest_route_in_any_direction": {"hops_in_a_repeat": 5, "repeat_A": 2.7, "highest_hop": 3, "migration_barrier_eV": {"r²SCAN": 2.08, "PBEsol": 2.16, "RPBE": 1.96}}}, {"defect": "Ni as an interstitial, or on a site beside an interstitial Ru atom", "not_calculated": "The learned potential put this defect's forms, and any routes that it found, over 1 eV above another's."}], "at_the_boundary": [{"defect": "Ni on a site", "searched": {"PET-MAD": {"starts": 22, "forms": 6}, "r²SCAN": {"forms": 2}}, "forms": [{"form": "A", "Ni": {"height_A": 0.0, "neighbours_A": {"Ru": [2.51, 2.51, 2.58, 2.58, 2.59, 2.59, 2.6, 2.62, 2.62, 2.68, 2.68]}, "next_atom_beyond_those_A": 3.7, "Voronoi_volume_A3": 12.8, "from_the_nearest_Ru_site_A": 0.05, "Bader_charge_e": -0.02, "moment_muB": 0.0}, "over_the_lowest_form_eV": {"r²SCAN": 0.0}}], "lowest_form_over_the_lowest_state_of_Ni_here_eV": {"r²SCAN": 0.0, "PBEsol": 0.0, "RPBE": 0.0}}, {"defect": "Ni in place of Ru, with one Ru vacancy", "searched": {"PET-MAD": {"starts": 134, "forms": 108, "paths": 294}, "r²SCAN": {"forms": 12, "paths": 7, "further_tops_looked_at": 3}}, "forms": [{"form": "A", "Ni": {"height_A": 0.0, "neighbours_A": {"Ru": [2.48, 2.48, 2.57, 2.57, 2.58, 2.58, 2.58, 2.62, 2.63, 2.67]}, "next_atom_beyond_those_A": 3.63, "Voronoi_volume_A3": 13.4, "from_the_nearest_Ru_site_A": 0.03, "Bader_charge_e": -0.03, "moment_muB": 0.0}, "emptiest_Ru_site_before_it_was_emptied": {"height_A": 0.0, "neighbours_A": {"Ru": [2.53, 2.53, 2.61, 2.61, 2.61, 2.61, 2.62, 2.62, 2.62, 2.7, 2.7]}, "next_atom_beyond_those_A": 3.7, "Voronoi_volume_A3": 13.0}, "nearest_atom_to_that_site_now_A": 2.4, "Ni_to_that_A": 2.71, "over_the_lowest_form_eV": {"r²SCAN": 0.0}}, {"form": "B", "Ni": {"height_A": 1.9, "neighbours_A": {"Ru": [2.56, 2.58, 2.64, 2.65, 2.67, 2.68, 2.68, 2.69, 2.7, 2.71, 2.72]}, "next_atom_beyond_those_A": 3.73, "Voronoi_volume_A3": 14.2, "from_the_nearest_Ru_site_A": 0.03, "Bader_charge_e": -0.0, "moment_muB": 0.0}, "emptiest_Ru_site_before_it_was_emptied": {"height_A": 0.0, "neighbours_A": {"Ru": [2.53, 2.53, 2.61, 2.61, 2.61, 2.61, 2.62, 2.62, 2.62, 2.7, 2.7]}, "next_atom_beyond_those_A": 3.7, "Voronoi_volume_A3": 13.0}, "nearest_atom_to_that_site_now_A": 2.41, "Ni_to_that_A": 2.62, "over_the_lowest_form_eV": {"r²SCAN": 0.27}}, {"form": "C", "Ni": {"height_A": 0.03, "neighbours_A": {"Ru": [2.49, 2.53, 2.55, 2.58, 2.59, 2.59, 2.6, 2.61, 2.65, 2.68]}, "next_atom_beyond_those_A": 3.68, "Voronoi_volume_A3": 13.8, "from_the_nearest_Ru_site_A": 0.08, "Bader_charge_e": -0.03, "moment_muB": 0.0}, "emptiest_Ru_site_before_it_was_emptied": {"height_A": 1.88, "neighbours_A": {"Ru": [2.61, 2.61, 2.61, 2.67, 2.68, 2.68, 2.7, 2.7, 2.72, 2.72, 2.72, 2.72]}, "next_atom_beyond_those_A": 3.76, "Voronoi_volume_A3": 13.6}, "nearest_atom_to_that_site_now_A": 2.47, "Ni_to_that_A": 2.55, "over_the_lowest_form_eV": {"r²SCAN": 0.55}}, {"form": "D", "Ni": {"height_A": 0.04, "neighbours_A": {"Ru": [2.57, 2.58, 2.58, 2.68, 2.68, 2.7, 2.71, 2.76, 2.84, 2.85, 2.88, 2.89]}, "next_atom_beyond_those_A": 3.71, "Voronoi_volume_A3": 14.7, "from_the_nearest_Ru_site_A": 0.05, "Bader_charge_e": 0.02, "moment_muB": 0.0}, "emptiest_Ru_site_before_it_was_emptied": {"height_A": 1.88, "neighbours_A": {"Ru": [2.61, 2.61, 2.61, 2.67, 2.68, 2.68, 2.7, 2.7, 2.72, 2.72, 2.72, 2.72]}, "next_atom_beyond_those_A": 3.76, "Voronoi_volume_A3": 13.6}, "nearest_atom_to_that_site_now_A": 2.49, "Ni_to_that_A": 2.77, "over_the_lowest_form_eV": {"r²SCAN": 1.0}}, {"form": "E", "Ni": {"height_A": 1.94, "neighbours_A": {"Ru": [2.57, 2.59, 2.6, 2.63, 2.65, 2.65, 2.67, 2.68, 2.68, 2.69, 2.77]}, "next_atom_beyond_those_A": 3.75, "Voronoi_volume_A3": 14.3, "from_the_nearest_Ru_site_A": 0.06, "Bader_charge_e": 0.0, "moment_muB": 0.0}, "emptiest_Ru_site_before_it_was_emptied": {"height_A": 0.0, "neighbours_A": {"Ru": [2.62, 2.62, 2.62, 2.7, 2.7, 2.72, 2.72, 2.72, 2.72, 2.89, 2.89, 2.89, 2.89]}, "next_atom_beyond_those_A": 3.77, "Voronoi_volume_A3": 14.1}, "nearest_atom_to_that_site_now_A": 2.54, "Ni_to_that_A": 2.75, "over_the_lowest_form_eV": {"r²SCAN": 1.04}}], "lowest_form_over_the_lowest_state_of_Ni_here_eV": {"r²SCAN": 2.01, "PBEsol": 2.16, "RPBE": 1.88}, "main_hops": [{"hop": 1, "between_forms": ["one that isn't listed", "C"], "atoms_that_move_A": [["Ru", 2.56]], "Ru_at_the_top": {"height_A": 1.91, "neighbours_A": {"Ru": [2.51, 2.52, 2.52, 2.53]}, "next_atom_beyond_those_A": 2.87, "Voronoi_volume_A3": 17.1, "Bader_charge_e": 0.04, "moment_muB": 0.0}, "top_over_the_lowest_form_eV": {"r²SCAN": 1.93}}, {"hop": 2, "between_forms": ["B", "C"], "atoms_that_move_A": [["Ni", 2.56]], "Ni_at_the_top": {"height_A": 0.78, "neighbours_A": {"Ru": [2.31, 2.4, 2.42, 2.48, 2.73, 2.85, 2.94, 2.95]}, "next_atom_beyond_those_A": 3.43, "Voronoi_volume_A3": 16.3, "Bader_charge_e": 0.1, "moment_muB": 0.37}, "top_over_its_two_ends_eV": {"r²SCAN": [1.73, 1.45]}, "top_over_the_lowest_form_eV": {"r²SCAN": 2.0}}, {"hop": 3, "between_forms": ["E", "D"], "atoms_that_move_A": [["Ni", 2.8]], "Ni_at_the_top": {"height_A": 1.08, "neighbours_A": {"Ru": [2.38, 2.42, 2.44, 2.47]}, "next_atom_beyond_those_A": 2.82, "Voronoi_volume_A3": 17.1, "Bader_charge_e": 0.14, "moment_muB": 0.62}, "top_over_its_two_ends_eV": {"r²SCAN": [1.42, 1.47]}, "top_over_the_lowest_form_eV": {"r²SCAN": 2.47}}, {"hop": 4, "between_forms": ["B", "E"], "atoms_that_move_A": [["Ru", 2.56]], "Ru_at_the_top": {"height_A": 0.06, "neighbours_A": {"Ru": [2.44, 2.47, 2.5], "Ni": [2.45]}, "next_atom_beyond_those_A": 2.78, "Voronoi_volume_A3": 17.0, "Bader_charge_e": 0.07, "moment_muB": 0.62}, "top_over_its_two_ends_eV": {"r²SCAN": [2.29, 1.52]}, "top_over_the_lowest_form_eV": {"r²SCAN": 2.56}}], "lowest_route_along_[1-210]": {"hops_in_a_repeat": 6, "repeat_A": {"[1-210]": 2.7, "[10-1-2]": 0.0}, "highest_hop": 2, "migration_barrier_eV": {"r²SCAN": 2.0, "PBEsol": 2.11, "RPBE": 1.83}}, "lowest_route_along_[10-1-2]": {"hops_in_a_repeat": 9, "repeat_A": {"[1-210]": 1.35, "[10-1-2]": 4.86}, "highest_hop": 4, "migration_barrier_eV": {"r²SCAN": 2.56, "PBEsol": 2.66, "RPBE": 2.36}}}, {"defect": "Ni as an interstitial, or on a site beside an interstitial Ru atom", "not_calculated": "The learned potential put this defect's forms, and any routes that it found, over 1 eV above another's."}], "result": {"in the perfect crystal": {"carried_in_r²SCAN_by": "Ni in place of Ru, with one Ru vacancy", "activation_energy_eV": {"r²SCAN": 4.82, "PBEsol": 5.11, "RPBE": 4.52}}, "along [1-210]": {"carried_in_r²SCAN_by": "Ni in place of Ru, with one Ru vacancy", "activation_energy_eV": {"r²SCAN": 4.0, "PBEsol": 4.27, "RPBE": 3.71}}, "along [10-1-2]": {"carried_in_r²SCAN_by": "Ni in place of Ru, with one Ru vacancy", "activation_energy_eV": {"r²SCAN": 4.56, "PBEsol": 4.82, "RPBE": 4.24}}, "segregation_energy_eV_negative_if_bound": {"r²SCAN": -0.48, "PBEsol": -0.5, "RPBE": -0.42}, "easiest_top_over_the_lowest_state_in_the_perfect_crystal_eV": {"r²SCAN": 3.52, "PBEsol": 3.77, "RPBE": 3.29}, "easiest_direction_less_the_perfect_crystal_eV": {"r²SCAN": -0.81, "PBEsol": -0.84, "RPBE": -0.8}, "agreement": "The methods agree on the sign. In r²SCAN, PBEsol and RPBE the activation energy is lower along the boundary. They span 0.04 eV, or 5% of the largest.", "with_the_segregation_energy_counted": {"about": "That difference plus the segregation energy is the change in the activation energy of the flux of Ni, while it's dilute and in equilibrium with the perfect crystal. A strongly bound one soon fills its sites, and then gains less.", "easiest_direction_less_the_perfect_crystal_eV": {"r²SCAN": -1.29, "PBEsol": -1.34, "RPBE": -1.22}, "agreement": "The methods agree on the sign. In r²SCAN, PBEsol and RPBE that flux has a lower activation energy along the boundary. They span 0.12 eV, or 9% of the largest."}, "log10_rates": {"about": "The common logarithm of (kT/h) exp(−E/kT), per second, with that activation energy as E. The prefactor is assumed, and entropies and correlation are left out, so it may be off by a few powers of ten.", "at_100_C": {"easiest direction": {"r²SCAN": -41.1, "PBEsol": -44.8, "RPBE": -37.2, "spread": 7.6}, "perfect crystal": {"r²SCAN": -52.2, "PBEsol": -56.1, "RPBE": -48.2, "spread": 7.9}}, "at_400_C": {"easiest direction": {"r²SCAN": -16.8, "PBEsol": -18.8, "RPBE": -14.6, "spread": 4.2}, "perfect crystal": {"r²SCAN": -22.9, "PBEsol": -25.1, "RPBE": -20.7, "spread": 4.4}}}}, "structures": {"of": "Ni in place of Ru, with one Ru vacancy, at the boundary, relaxed in r²SCAN", "cell_A": [[6.7603, -4.8633, 0.0], [6.7603, 4.8633, 0.0], [0.0, 0.0, 28.8611]], "boundary_at_z_A": 14.43, "symbols": "Ru Ru Ru Ru Ru Ru Ru Ru Ru Ru Ru Ru Ru Ru Ru Ru Ru Ru Ru Ru Ru Ru Ru Ru Ru Ru Ru Ru Ru Ru Ru Ru Ru Ru Ru Ru Ru Ru Ru Ru Ru Ru Ru Ru Ru Ru Ru Ru Ru Ru Ru Ru Ru Ru Ru Ru Ru Ru Ru Ru Ru Ru Ru Ru Ru Ru Ru Ru Ru Ru Ru Ru Ru Ru Ru Ru Ru Ru Ru Ru Ru Ru Ru Ru Ru Ru Ru Ru Ru Ru Ru Ru Ru Ru Ru Ru Ru Ru Ru Ru Ru Ru Ru Ru Ru Ru Ru Ru Ru Ru Ru Ru Ru Ru Ru Ru Ru Ru Ru Ru Ru Ru Ru Ru Ru Ru Ru Ru Ru Ru Ru Ru Ru Ru Ru Ru Ru Ru Ni", "lowest_form_A": [[2.03, 2.2, 0.0], [0.68, 4.43, 0.0], [0.68, 0.77, 1.88], [0.68, 0.77, 26.98], [4.73, 2.2, 0.0], [3.38, 4.43, 0.0], [3.38, 0.77, 1.88], [3.38, 0.77, 26.98], [7.44, 2.2, 0.0], [6.08, 4.43, 0.0], [6.08, 0.77, 1.88], [6.08, 0.77, 26.98], [10.14, 2.2, 0.0], [8.79, 4.43, 0.0], [8.79, 0.77, 1.88], [8.79, 0.77, 26.98], [12.84, 2.2, 0.0], [11.49, 4.43, 0.0], [11.49, 0.77, 1.88], [11.49, 0.77, 26.98], [0.67, 3.35, 2.29], [2.03, 1.86, 3.99], [-0.68, 4.47, 4.31], [0.67, 2.99, 6.04], [2.02, 0.74, 6.38], [-0.68, 4.11, 8.1], [0.67, 1.86, 8.44], [2.03, 0.38, 10.16], [-0.69, 3.0, 10.51], [0.68, 1.51, 12.21], [0.67, 4.09, 12.56], [-0.66, 2.66, 14.43], [0.67, 4.09, 16.3], [0.68, 1.51, 16.65], [-0.69, 3.0, 18.35], [2.03, 0.38, 18.7], [0.67, 1.86, 20.42], [-0.68, 4.11, 20.76], [2.02, 0.74, 22.48], [0.67, 2.99, 22.82], [-0.68, 4.47, 24.55], [2.03, 1.85, 24.87], [0.68, 3.34, 26.58], [3.38, 3.35, 2.29], [4.73, 1.86, 3.99], [2.03, 4.47, 4.31], [3.38, 2.98, 6.04], [4.73, 0.74, 6.38], [2.02, 4.11, 8.1], [3.38, 1.86, 8.45], [4.72, 0.38, 10.17], [2.03, 2.98, 10.5], [3.38, 1.5, 12.28], [3.37, 4.08, 12.57], [2.06, 2.62, 14.43], [3.37, 4.08, 16.29], [3.38, 1.5, 16.58], [2.03, 2.98, 18.36], [4.72, 0.38, 18.7], [3.38, 1.86, 20.42], [2.02, 4.11, 20.76], [4.73, 0.74, 22.48], [3.38, 2.98, 22.82], [2.03, 4.47, 24.55], [4.73, 1.85, 24.87], [3.38, 3.34, 26.57], [6.08, 3.35, 2.29], [7.44, 1.85, 3.99], [4.73, 4.47, 4.31], [6.08, 2.98, 6.04], [7.43, 0.74, 6.39], [4.73, 4.11, 8.1], [6.08, 1.87, 8.44], [7.44, 0.38, 10.16], [4.73, 2.99, 10.51], [6.07, 1.5, 12.17], [6.09, 4.1, 12.56], [4.66, 2.64, 14.43], [6.05, 0.42, 14.43], [6.08, 4.1, 16.3], [6.07, 1.5, 16.69], [4.73, 2.99, 18.35], [7.44, 0.38, 18.7], [6.08, 1.87, 20.42], [4.73, 4.11, 20.76], [7.44, 0.74, 22.47], [6.08, 2.98, 22.82], [4.73, 4.47, 24.55], [7.44, 1.85, 24.87], [6.08, 3.34, 26.58], [8.79, 3.34, 2.28], [10.14, 1.86, 3.99], [7.44, 4.47, 4.31], [8.79, 2.98, 6.03], [10.14, 0.74, 6.39], [7.44, 4.11, 8.1], [8.79, 1.87, 8.44], [10.14, 0.38, 10.16], [7.45, 3.01, 10.51], [8.79, 1.51, 12.18], [8.79, 4.11, 12.59], [7.45, 2.68, 14.43], [8.77, 0.4, 14.43], [8.78, 4.11, 16.27], [8.79, 1.51, 16.68], [7.45, 3.01, 18.35], [10.14, 0.38, 18.7], [8.79, 1.87, 20.42], [7.43, 4.11, 20.76], [10.14, 0.74, 22.47], [8.79, 2.98, 22.83], [7.44, 4.47, 24.55], [10.14, 1.86, 24.87], [8.79, 3.34, 26.58], [11.49, 3.34, 2.29], [12.84, 1.85, 3.99], [10.14, 4.47, 4.31], [11.49, 2.98, 6.04], [12.84, 0.74, 6.39], [10.14, 4.12, 8.09], [11.49, 1.87, 8.44], [12.84, 0.38, 10.17], [10.13, 3.0, 10.49], [11.49, 1.51, 12.18], [11.48, 4.1, 12.57], [10.14, 2.65, 14.43], [11.51, 0.41, 14.43], [11.48, 4.1, 16.29], [11.49, 1.51, 16.68], [10.13, 3.0, 18.37], [12.84, 0.38, 18.69], [11.49, 1.87, 20.42], [10.14, 4.11, 20.77], [12.84, 0.74, 22.48], [11.49, 2.98, 22.83], [10.14, 4.47, 24.55], [12.84, 1.85, 24.87], [11.49, 3.34, 26.58], [0.67, 0.4, 14.43]], "top_of_the_easiest_route_A": [[2.03, 2.2, 0.0], [0.68, 4.43, 0.0], [0.68, 0.77, 1.88], [0.68, 0.77, 26.98], [4.73, 2.2, 0.0], [3.38, 4.43, 0.0], [3.38, 0.77, 1.88], [3.38, 0.77, 26.98], [7.44, 2.2, 0.0], [6.08, 4.43, 0.0], [6.08, 0.77, 1.88], [6.08, 0.77, 26.98], [10.14, 2.2, 0.0], [8.79, 4.43, 0.0], [8.79, 0.77, 1.88], [8.79, 0.77, 26.98], [12.84, 2.2, 0.0], [11.49, 4.43, 0.0], [11.49, 0.77, 1.88], [11.49, 0.77, 26.98], [0.67, 3.35, 2.28], [2.02, 1.86, 3.98], [-0.68, 4.47, 4.3], [0.67, 2.99, 6.02], [2.02, 0.75, 6.37], [-0.69, 4.12, 8.07], [0.66, 1.86, 8.43], [2.01, 0.38, 10.15], [-0.68, 3.0, 10.48], [0.68, 1.53, 12.21], [-0.69, 2.54, 14.49], [0.71, 0.38, 14.43], [0.68, 4.09, 16.26], [0.68, 1.5, 16.69], [-0.66, 2.99, 18.39], [2.04, 0.37, 18.71], [0.68, 1.86, 20.43], [-0.67, 4.11, 20.79], [2.03, 0.74, 22.48], [0.68, 2.98, 22.84], [-0.67, 4.47, 24.56], [2.03, 1.85, 24.88], [0.68, 3.34, 26.58], [3.38, 3.34, 2.28], [4.73, 1.86, 3.98], [2.02, 4.47, 4.3], [3.37, 2.99, 6.03], [4.72, 0.74, 6.37], [2.01, 4.12, 8.08], [3.35, 1.88, 8.44], [4.73, 0.38, 10.15], [2.0, 3.01, 10.47], [3.36, 1.52, 12.15], [3.38, 4.08, 12.53], [1.99, 2.67, 14.42], [3.4, 0.43, 14.43], [3.41, 4.09, 16.34], [3.39, 1.5, 16.69], [2.02, 3.0, 18.37], [4.75, 0.38, 18.71], [3.39, 1.87, 20.43], [2.04, 4.11, 20.77], [4.74, 0.74, 22.49], [3.38, 2.98, 22.83], [2.03, 4.47, 24.56], [4.73, 1.85, 24.88], [3.38, 3.34, 26.58], [6.08, 3.35, 2.28], [7.43, 1.86, 3.98], [4.73, 4.47, 4.3], [6.07, 2.99, 6.03], [7.43, 0.74, 6.38], [4.72, 4.12, 8.09], [6.08, 1.86, 8.43], [7.43, 0.4, 10.17], [4.72, 3.01, 10.46], [6.06, 1.54, 12.19], [6.06, 4.09, 12.55], [4.81, 2.63, 14.43], [6.1, 4.05, 16.28], [6.09, 1.49, 16.6], [4.75, 2.98, 18.38], [7.44, 0.38, 18.7], [6.09, 1.85, 20.43], [4.74, 4.11, 20.78], [7.44, 0.74, 22.49], [6.09, 2.98, 22.83], [4.74, 4.47, 24.56], [7.44, 1.85, 24.88], [6.08, 3.34, 26.58], [8.78, 3.35, 2.28], [10.14, 1.86, 3.98], [7.43, 4.47, 4.31], [8.78, 2.99, 6.03], [10.13, 0.75, 6.38], [7.43, 4.11, 8.08], [8.77, 1.87, 8.43], [10.12, 0.37, 10.16], [7.41, 2.99, 10.48], [8.73, 1.47, 12.17], [8.79, 4.09, 12.54], [7.37, 2.58, 14.42], [8.89, 0.46, 14.46], [8.8, 4.09, 16.32], [8.8, 1.5, 16.71], [7.43, 2.98, 18.38], [10.15, 0.37, 18.72], [8.8, 1.86, 20.43], [7.44, 4.1, 20.78], [10.15, 0.74, 22.48], [8.8, 2.98, 22.83], [7.44, 4.47, 24.56], [10.14, 1.85, 24.88], [8.79, 3.34, 26.58], [11.49, 3.34, 2.28], [12.84, 1.86, 3.98], [10.13, 4.47, 4.3], [11.48, 2.99, 6.03], [12.84, 0.75, 6.38], [10.13, 4.11, 8.1], [11.49, 1.88, 8.45], [12.84, 0.39, 10.14], [10.13, 3.0, 10.49], [11.49, 1.52, 12.18], [11.46, 4.1, 12.53], [10.2, 2.7, 14.44], [11.47, 0.37, 14.43], [11.5, 4.09, 16.3], [11.51, 1.5, 16.68], [10.18, 3.0, 18.37], [12.85, 0.38, 18.72], [11.5, 1.86, 20.43], [10.15, 4.11, 20.77], [12.85, 0.74, 22.48], [11.5, 2.98, 22.83], [10.14, 4.47, 24.56], [12.85, 1.85, 24.88], [11.49, 3.34, 26.58], [0.08, 4.64, 13.65]]}, "run_times": ["search for forms and paths on the learned potential PET-MAD, 16 runs (95 to 140 atoms): 2 to 3,339 s each on 8 vCPUs (AMD EPYC, Intel Xeon).", "search for forms and paths on the learned potential PET-MAD, 2 runs (139 to 141 atoms): 534 to 3,342 s each on 16 vCPUs (Intel Xeon).", "force constants on the learned potential PET-MAD, from which DFT's optimiser starts, 12 runs (139 to 140 atoms): 42 to 132 s each on 8 vCPUs (AMD EPYC, Intel Xeon).", "r²SCAN relaxations of forms, paths and saddles in the DFT code, 14 runs (139 to 140 atoms): 22 to 131 s each on one H100.", "r²SCAN single point, with a search for lower electronic states, in the DFT code, 18 runs (95 to 140 atoms): 26 to 63 s each on one H100.", "PBEsol stresses of the perfect crystal, for its lattice, in the DFT code (2 atoms): 13 s on 16 vCPUs (AMD EPYC).", "PBEsol single point, with a search for lower electronic states, in the DFT code, 9 runs (95 to 140 atoms): 17 to 32 s each on one H100.", "RPBE stresses of the perfect crystal, for its lattice, in the DFT code (2 atoms): 13 s on 16 vCPUs (AMD EPYC).", "RPBE single point, with a search for lower electronic states, in the DFT code, 9 runs (95 to 140 atoms): 17 to 34 s each on one H100.", "PBEsol single point, with a search for lower electronic states, in the DFT code (140 atoms): 348 s on 16 vCPUs (AMD EPYC).", "RPBE single point, with a search for lower electronic states, in the DFT code (140 atoms): 343 s on 16 vCPUs (AMD EPYC).", "r²SCAN relaxations of forms, paths and saddles in the DFT code, 12 runs (95 to 96 atoms): 422 to 2,016 s each on 8 vCPUs (AMD EPYC, AMD EPYC 9755, Intel Xeon, Intel Xeon 6975P-C).", "r²SCAN single point, with a search for lower electronic states, in the DFT code (96 atoms): 1,131 s on 8 vCPUs (AMD EPYC 9755).", "PBEsol single point, with a search for lower electronic states, in the DFT code (96 atoms): 238 s on 8 vCPUs (AMD EPYC).", "RPBE single point, with a search for lower electronic states, in the DFT code (96 atoms): 251 s on 8 vCPUs (AMD EPYC)."]}